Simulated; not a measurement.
{"material": "Hf0.5Zr0.5O2 with Ca on 3.12% of the cation sites and compensating vacancies on 1.56% of the O sites, as a (001) film at +3% biaxial strain", "series": ["Hf0.5Zr0.5O2 with 1 X on cation sites and 1 anion vacancy, in a cell of 32 formula units, as a (001) film at +3% strain: the element X changes", "Hf0.5Zr0.5O2 with 1 Ca on cation sites and 1 anion vacancy, in a cell of 32 formula units, as a (001) film: the strain changes", "Fluorite oxides with 1 Ca on cation sites and 1 anion vacancy, in a cell of 32 formula units, as a (001) film at +3% strain: the host changes"], "method": "Plane-wave PAW DFT in our DFT code, with static nuclei, in a neutral periodic cell of 32 formula units, Zr16Hf15CaO63. Structures were searched with the learned potential PET-MAD, which also proposed the steps, and relaxed on r²SCAN+rVV10's forces at the k-point (¼, ¼, ¼). Values in r²SCAN, PBEsol and LDA are each relaxed again in that functional, on its own lattice, and HSE06's are single points on the r²SCAN+rVV10 structures. Energies, gaps and charges are taken on four k-points that include Γ, after a search for lower electronic states, which also tries spin in the main method, and in the others if the gap is narrow. A gap is between the last filled and the first empty level there, a defect's included. The smooth cutoff is centred at 570 eV, or 510 eV in HSE06. The film is a bulk cell with no surfaces, whose plane is held at this strain from the same composition's stress-free polar phase (positive is tensile). It can stretch and shear out of that plane. The polar phase's long axis is a, its polar and spacer layers alternate along b, and its polar axis is c. Space groups are those of the pure oxides. The starting state was tested for a plateau by relaxing its atoms further, towards 0.001 eV/Å, and then its cell if they moved, and any fall of over 0.5 meV per formula unit was kept. The reversed states and any minimum on a route weren't tested so. The cations are in one fixed quasi-random arrangement. Coordinations are Hoppe's effective ones, with their weighted bond lengths. The dopants' and vacancies' sites aren't searched again in the reversed state, so it can differ in energy. Uniform reversal is a climbing elastic band on which the rows of anions along c are held in step, as is the ions' net shift along a and b. The atoms are otherwise free. A barrier is its top over the starting state. That top wasn't tested for a second unstable direction, so a lower way may lie beside it. The polarisation is half the charge that a reversal moves along c, by Berry phases. Those phases, and the images' and the reversed state's energies, are at (¼, ¼, ¼). The steepest slope is the field along c at which the band's own path would run downhill throughout. Nothing is relaxed in a field, so it only estimates the intrinsic coercive field. Real films switch by nuclei and moving walls, at lower fields. The free path holds no atoms, and its barrier depends on the cell's size. It was searched with PET-MAD, on which its way between the saddles rests. The other methods have only the saddle that is highest in the main one.", "known_errors": ["The checks against measurements give mean differences, for r²SCAN+rVV10 unless another method is named. Our marks were set beforehand. A value's is in brackets, and changes between compositions or stresses have to be within 50% of their size, with 80% going the right way.", "The polarisation by the tetragonal route, against spontaneous ones inferred from Y-doped HfO2 films: 12% off on 3 values (mark 20%). This met our marks.", "That polarisation, against √3 times the remanent one of (111) HfO2 films with Ce, Y or Zr: 2.1 times as large on 5 values (mark 20%); the changes are 46% off; 2 of 2 go the right way. This missed our marks. A remanent value counts only the part of a film that is polar and switches.", "The steepest slope of a uniform reversal's energy against its polarisation, on the route where it's least, against the coercive fields along c of (111) HfO2 films with Ce, Y or Zr: 7.7 times as large on 5 values (mark 50%). This missed our marks. Films switch by nuclei and moving walls.", "Barriers have no measured values. Other dopants weren't checked, nor the effects of vacancies or strain.", "VASP's r²SCAN+rVV10 differs by 4% on 22 barriers (of 74 meV per formula unit on average).", "In undoped crystals, on 24 barriers (of 106 meV per formula unit on average), the differences from the RPA are 5% for r²SCAN+rVV10, 7% for r²SCAN, 5% for PBEsol, 9% for LDA and 12% for HSE06.", "The free path is searched twice, the second time harder, and the lower sound one is kept. ", "Our DFT code warns that the Berry phases' mesh is coarse, but 2×2×4 k-points changed 15 polarisations by 0.3% at most.", "Another quasi-random arrangement of the dopants changed 48 uniform barriers by 11% on average, and 37 meV per formula unit at most."], "doubts": ["Some of these results are doubtful; see the notes after them."], "starting_state": {"r²SCAN+rVV10": {"a_b_c_A": [5.411, 5.196, 5.001], "angles_deg": [89.9, 89.9, 90.0], "volume_per_cation_site_A3": 35.15, "by_element": {"Ca": {"coordination": 5.9, "bond_A": 2.332, "bader_charge_e": 1.59}, "Hf": {"coordination": 6.4, "bond_A": 2.138, "bader_charge_e": 2.73}, "Zr": {"coordination": 6.4, "bond_A": 2.155, "bader_charge_e": 2.69}, "O": {"coordination": 3.2, "bond_A": 2.15, "bader_charge_e": -1.36}}, "mean_anion_shifts_from_fluorite_A": {"tetragonal_along_a": 0.387, "polar_along_c": 0.234, "antipolar_along_c": 0.252}, "mean_stress_in_the_plane_GPa": 11.0}, "gap_eV": {"r²SCAN+rVV10": 3.87, "HSE06": 5.02}}, "uniform_reversal": {"by the tetragonal structure": {"motion": "The threefold oxygens go back through their fluorite sites, and the same layers end polar.", "barrier_meV_per_formula_unit": null, "polarisation_uC_per_cm2": {"r²SCAN+rVV10": 37.0, "PBEsol": 37.9, "LDA": 42.6}, "reversed_state's_energy_meV_per_formula_unit": {"r²SCAN+rVV10": 11.0, "PBEsol": 9.9, "LDA": 10.7}, "no_field": "The r²SCAN+rVV10 band left this route.", "r²SCAN+rVV10": {"tetragonal_minimum": "none, so the band may pass by other structures", "note": "A structure on the way lies below both polar states, so they're only metastable against it.", "anions'_mean_travel_against_the_cations_A": 0.452, "effective_charge_of_an_anion_over_that_travel_e": -1.82, "images": {"charge_switched_uC_per_cm2": [0.0, 4.8, 9.6, 14.5, 19.7, 25.0, 30.0, 34.2, 37.3, 39.9, 39.7, 39.7, 40.1, 40.5, 40.9, 40.9, 40.7, 40.4, 40.3, 41.1, 47.2, 51.7, 56.6, 61.7, 66.6, 70.5, 73.9], "energy_meV_per_formula_unit": [0.0, 2.6, 4.0, -1.4, -12.2, -26.1, -42.8, -60.2, -74.1, -68.2, -47.3, -22.4, 2.3, 21.8, 30.8, 28.6, 16.1, -4.0, -24.9, -49.6, -19.7, -6.7, 3.1, 9.8, 11.9, 11.8, 11.0], "largest_force_left_eV_per_A": 0.08}}, "top": {"r²SCAN+rVV10": {"a_b_c_A": [5.411, 5.196, 5.061], "angles_deg": [90.6, 83.7, 90.0], "volume_per_cation_site_A3": 35.36, "by_element": {"Ca": {"coordination": 6.2, "bond_A": 2.327, "bader_charge_e": 1.59}, "Hf": {"coordination": 5.7, "bond_A": 2.1, "bader_charge_e": 2.72}, "Zr": {"coordination": 5.8, "bond_A": 2.124, "bader_charge_e": 2.68}, "O": {"coordination": 2.9, "bond_A": 2.117, "bader_charge_e": -1.35}}, "mean_anion_shifts_from_fluorite_A": {"tetragonal_along_a": 0.368, "polar_along_c": -0.015, "antipolar_along_c": -0.015}, "mean_stress_in_the_plane_GPa": 6.3}, "gap_eV": {"r²SCAN+rVV10": 4.3, "HSE06": 5.46}}}, "with the layers changing roles": {"motion": "The spacer layers turn polar as the polar ones turn into spacers. Halfway is the Pbcn structure, or the tetragonal one where the antipolar shift vanishes.", "barrier_meV_per_formula_unit": {"r²SCAN+rVV10": 5.5, "LDA": 11.7}, "HSE06_along_the_band": {"about": "The r²SCAN+rVV10 top is image 11, where the start is 0. HSE06 was run on each inner image whose r²SCAN+rVV10 energy over the start is positive and exceeds 80% of HSE06's at that top, and its highest counts as its top. Its own path wasn't relaxed.", "energy_by_image_meV_per_formula_unit": {"1": -0.8, "2": -1.8, "11": -0.6, "the band's end": 3.4}}, "polarisation_uC_per_cm2": {"r²SCAN+rVV10": 37.4, "LDA": 43.0}, "steepest_slope_as_a_field_there_and_back_MV_per_cm": {"r²SCAN+rVV10": [35.4, 24.0], "LDA": [27.2, 23.3]}, "reversed_state's_energy_meV_per_formula_unit": {"r²SCAN+rVV10": 4.9, "LDA": 8.2}, "antipolar_shift_near_halfway_A": {"r²SCAN+rVV10": 0.26, "LDA": 0.26}, "r²SCAN+rVV10": {"note": "A structure on the way lies below both polar states, so they're only metastable against it.", "anions'_mean_travel_against_the_cations_A": 0.457, "effective_charge_of_an_anion_over_that_travel_e": -1.83, "images": {"charge_switched_uC_per_cm2": [0.0, 3.3, 6.8, 15.3, 24.2, 32.4, 38.1, 41.1, 43.1, 50.1, 59.7, 70.5, 74.9], "energy_meV_per_formula_unit": [0.0, 1.9, 3.8, -5.6, -24.7, -50.6, -77.4, -88.8, -71.9, -33.2, -2.1, 5.5, 4.9], "largest_force_left_eV_per_A": 0.07}}, "top": {"r²SCAN+rVV10": {"a_b_c_A": [5.411, 5.196, 5.02], "angles_deg": [90.2, 88.0, 90.0], "volume_per_cation_site_A3": 35.26, "by_element": {"Ca": {"coordination": 5.9, "bond_A": 2.318, "bader_charge_e": 1.59}, "Hf": {"coordination": 6.3, "bond_A": 2.129, "bader_charge_e": 2.73}, "Zr": {"coordination": 6.1, "bond_A": 2.138, "bader_charge_e": 2.69}, "O": {"coordination": 3.2, "bond_A": 2.14, "bader_charge_e": -1.36}}, "mean_anion_shifts_from_fluorite_A": {"tetragonal_along_a": 0.403, "polar_along_c": -0.197, "antipolar_along_c": 0.265}, "mean_stress_in_the_plane_GPa": 8.8}, "gap_eV": {"r²SCAN+rVV10": 3.95, "HSE06": 5.11}}}, "across the cation planes": {"motion": "The threefold oxygens go on through a plane of cations, by the Pbcm structure. That moves charge the opposite way to the other two routes.", "barrier_meV_per_formula_unit": {"r²SCAN+rVV10": 157.4, "PBEsol": 157.4, "LDA": 141.0, "HSE06": 197.9}, "polarisation_uC_per_cm2": {"r²SCAN+rVV10": 71.4, "PBEsol": 71.0, "LDA": 68.1}, "steepest_slope_as_a_field_there_and_back_MV_per_cm": {"r²SCAN+rVV10": [15.7, 15.6], "PBEsol": [15.9, 15.8], "LDA": [15.3, 15.3]}, "reversed_state's_energy_meV_per_formula_unit": {"r²SCAN+rVV10": 0.9, "PBEsol": 0.7, "LDA": 0.5}, "r²SCAN+rVV10": {"anions'_mean_travel_against_the_cations_A": 0.761, "effective_charge_of_an_anion_over_that_travel_e": -2.09, "images": {"charge_switched_uC_per_cm2": [0.0, 8.7, 19.7, 34.1, 51.8, 71.5, 91.3, 108.9, 123.4, 134.2, 142.8], "energy_meV_per_formula_unit": [0.0, 8.9, 38.8, 88.0, 136.4, 157.2, 136.3, 88.0, 38.7, 9.4, 0.9], "largest_force_left_eV_per_A": 0.05}}, "top": {"r²SCAN+rVV10": {"a_b_c_A": [5.411, 5.196, 4.816], "volume_per_cation_site_A3": 33.85, "by_element": {"Ca": {"coordination": 5.6, "bond_A": 2.327, "bader_charge_e": 1.59}, "Hf": {"coordination": 6.5, "bond_A": 2.158, "bader_charge_e": 2.72}, "Zr": {"coordination": 6.3, "bond_A": 2.164, "bader_charge_e": 2.67}, "O": {"coordination": 3.2, "bond_A": 2.155, "bader_charge_e": -1.35}}, "mean_anion_shifts_from_fluorite_A": {"tetragonal_along_a": 0.358, "polar_along_c": 0.593, "antipolar_along_c": 0.593}, "mean_stress_in_the_plane_GPa": 13.1}, "gap_eV": {"r²SCAN+rVV10": 3.3, "HSE06": 4.44}}}}, "easiest_uniform_route": {"r²SCAN+rVV10": "with the layers changing roles", "LDA": "with the layers changing roles"}, "lowest_free_path_found": {"search": "PET-MAD relaxed 14 paths, towards 3 reversed states. The one that was kept, by its r²SCAN+rVV10 top, began as the route with the layers changing roles, taken as a moving front. It has 2 high summits in PET-MAD, of which r²SCAN+rVV10 refined 1.", "barrier_meV_per_formula_unit": {"r²SCAN+rVV10": 5.3, "LDA": 11.1}, "note": "Its rows of oxygen are in step at its top, as at a saddle of uniform reversal, though a single atom can lead the motion there.", "PET-MAD": {"deepest_well_on_the_way_under_both_polar_states_meV_per_formula_unit": 99}, "r²SCAN+rVV10": {"barrier_eV_per_cell": 0.17, "rows_of_oxygen_at_the_top": {"under a fifth of the way": 0, "on their way": 0, "over four fifths of the way": 16}}, "top": {"r²SCAN+rVV10": {"a_b_c_A": [5.411, 5.196, 5.015], "angles_deg": [90.2, 88.3, 90.0], "volume_per_cation_site_A3": 35.23, "by_element": {"Ca": {"coordination": 5.8, "bond_A": 2.319, "bader_charge_e": 1.59}, "Hf": {"coordination": 6.3, "bond_A": 2.13, "bader_charge_e": 2.73}, "Zr": {"coordination": 6.1, "bond_A": 2.141, "bader_charge_e": 2.69}, "O": {"coordination": 3.2, "bond_A": 2.141, "bader_charge_e": -1.36}}, "mean_anion_shifts_from_fluorite_A": {"tetragonal_along_a": 0.4, "polar_along_c": -0.205, "antipolar_along_c": 0.262}, "mean_stress_in_the_plane_GPa": 9.2}, "gap_eV": {"r²SCAN+rVV10": 3.94, "HSE06": 5.1}}}, "changes": {"from": "Hf0.5Zr0.5O2 with Ca on 3.12% of the cation sites and compensating vacancies on 1.56% of the O sites, as a (001) film at 0% biaxial strain", "the barrier to uniform reversal with the layers changing roles, in meV per formula unit": "Not compared, as the two cases' bands pass by different structures halfway.", "the barrier to uniform reversal across the cation planes, in meV per formula unit": {"r²SCAN+rVV10": 5.1, "PBEsol": 2.8, "LDA": -11.2, "HSE06": 16.5, "methods_agree_on_the_sign": "no among these, but the polar phase isn't kept in r²SCAN"}, "the barrier on the lowest free path found, in meV per formula unit": {"r²SCAN+rVV10": -32.0, "LDA": -25.2, "methods_agree_on_the_sign": "yes among these, but the polar phase isn't kept in r²SCAN, and there is no value in PBEsol", "note": "The two paths lead to different reversed states, by different routes, which the methods can rank differently. The two paths differ in kind, as only one has its rows in step at its top."}, "the polarisation that reverses by the tetragonal structure, in μC/cm²": {"r²SCAN+rVV10": -11.9, "PBEsol": -11.7, "LDA": -8.7, "methods_agree_on_the_sign": "yes among these, but the polar phase isn't kept in r²SCAN"}, "the polarisation that reverses across the cation planes, in μC/cm²": {"r²SCAN+rVV10": 5.4, "PBEsol": 5.3, "LDA": 2.3, "methods_agree_on_the_sign": "yes among these, but the polar phase isn't kept in r²SCAN"}}, "r²SCAN+rVV10_structure_at_the_top_with_the_layers_changing_roles": {"cell_A": [[10.821, 0.0, 0.0], [0.0, 10.393, 0.0], [0.359, -0.034, 10.033]], "fractional_positions": {"Ca": "0.0166 0.9945 0.0287", "Hf": "0.0155 0.9988 0.5338; 0.9816 0.2612 0.7809; 0.0214 0.4868 0.5226; 0.9844 0.7622 0.2807; 0.2718 0.2626 0.5252; 0.2624 0.7660 0.5325; 0.4830 0.2436 0.2698; 0.4819 0.2585 0.7792; 0.5119 0.4880 0.0363; 0.5178 0.4882 0.5288; 0.4791 0.7544 0.2799; 0.7322 0.0148 0.7676; 0.7625 0.2636 0.0369; 0.7693 0.2656 0.5309; 0.7605 0.7510 0.0399", "Zr": "0.9817 0.2462 0.2699; 0.0103 0.4911 0.0394; 0.0056 0.7286 0.7498; 0.2326 0.9925 0.2779; 0.2274 0.0065 0.7718; 0.2620 0.2564 0.0344; 0.2373 0.5082 0.2674; 0.2329 0.4901 0.7860; 0.2654 0.7636 0.0276; 0.5238 0.9895 0.0279; 0.5113 0.9931 0.5336; 0.4825 0.7406 0.7667; 0.7337 0.9968 0.2807; 0.7356 0.5062 0.2810; 0.7359 0.5010 0.7859; 0.7623 0.7661 0.5391", "O": "0.1784 0.1045 0.1175; 0.0635 0.0945 0.3583; 0.1811 0.0981 0.5925; 0.0677 0.1007 0.8350; 0.1074 0.3658 0.1637; 0.1645 0.3843 0.4137; 0.1096 0.3619 0.6564; 0.1383 0.3569 0.9100; 0.1763 0.5951 0.0990; 0.0653 0.6013 0.3559; 0.1597 0.6166 0.6276; 0.0671 0.5868 0.8639; 0.1196 0.8479 0.1615; 0.1399 0.8650 0.4094; 0.1111 0.8672 0.6513; 0.1534 0.8615 0.8974; 0.4288 0.1514 0.1003; 0.3171 0.1558 0.3539; 0.4266 0.1564 0.6108; 0.3181 0.1567 0.8581; 0.3596 0.3854 0.1584; 0.4133 0.3740 0.4099; 0.3593 0.3935 0.6554; 0.3919 0.3913 0.9068; 0.4196 0.6440 0.1197; 0.3129 0.6594 0.3626; 0.4193 0.6502 0.6001; 0.3189 0.6492 0.8556; 0.3624 0.8915 0.1554; 0.3908 0.8880 0.4084; 0.3585 0.8893 0.6584; 0.4191 0.8689 0.9107; 0.6742 0.1017 0.1149; 0.5639 0.0929 0.3572; 0.6752 0.1029 0.5979; 0.5671 0.1000 0.8525; 0.6072 0.3605 0.1607; 0.6600 0.3793 0.4154; 0.6096 0.3636 0.6600; 0.6410 0.3675 0.9095; 0.6715 0.5943 0.1086; 0.5643 0.5999 0.3602; 0.6692 0.6079 0.6202; 0.5724 0.6031 0.8705; 0.6067 0.8527 0.1566; 0.6423 0.8654 0.4119; 0.6097 0.8683 0.6653; 0.6909 0.8933 0.9211; 0.9172 0.1689 0.1066; 0.8135 0.1556 0.3599; 0.9231 0.1566 0.6112; 0.8176 0.1596 0.8613; 0.8550 0.3972 0.1608; 0.9074 0.3791 0.4107; 0.8591 0.3957 0.6590; 0.8878 0.3932 0.9106; 0.9231 0.6542 0.1140; 0.8137 0.6626 0.3623; 0.9220 0.6481 0.5971; 0.8284 0.6687 0.8603; 0.8542 0.8834 0.1560; 0.8924 0.8918 0.4167; 0.8667 0.8891 0.6814"}}, "notes_on_the_results": {"doubts": ["In r²SCAN, the polar phase relaxed to a structure nearer to the monoclinic phase. It ended 0.09 Å rms from the pure monoclinic phase, with 0 atoms over 0.7 Å from its sites, and 11% of the way to the tetragonal phase.", "In r²SCAN+rVV10 the band by the tetragonal structure falls into another phase, and has its top between two forms of that, so its top (30.7 meV per formula unit) isn't counted as this route's barrier, and nor are the other methods'.", "In PBEsol, the reversed state of the route with the layers changing roles relaxed to a structure nearer to the monoclinic phase. It ended 0.08 Å rms from the pure monoclinic phase, with 0 atoms over 0.7 Å from its sites, and 9% of the way to the tetragonal phase.", "In r²SCAN+rVV10 the band with the layers changing roles passes through a structure 89 meV per formula unit below both polar states. The barrier that is given counts from the start, and the climb out of that structure is larger.", "On the route with the layers changing roles none of HSE06's inner points lies above the start, so it's given no barrier.", "In PBEsol no saddle was found near the free path's top, so it has no value there.", "In PET-MAD the free path passes through a structure 99 meV per formula unit below both polar states. The barrier that is given counts from the start, and the climb out of that structure is larger.", "The structure found as the free path's top lies no higher than an end of its path in HSE06 (0.7 meV per formula unit), so it's no top there, and isn't given as a barrier."]}, "run_times": ["tighter r²SCAN+rVV10 relaxations of the phases in our DFT code, 5 runs (95 atoms): 54 to 163 s each on 8 vCPUs (AMD EPYC, Intel Xeon).", "one route's r²SCAN+rVV10 relaxations and elastic bands in our DFT code, with starts and steps from PET-MAD, 3 runs (95 atoms): 828 to 3,178 s each on 8 vCPUs (AMD EPYC, Intel Xeon).", "a search for paths with PET-MAD, and its r²SCAN+rVV10 saddles in our DFT code, 2 runs (95 atoms): 856 to 2,073 s each on 16 vCPUs (AMD EPYC, Intel Xeon).", "r²SCAN+rVV10 single points in our DFT code, with a search for lower electronic states and Bader charges (95 atoms): 1,511 s on 8 vCPUs (AMD EPYC).", "the phases, bands and saddle relaxed again in r²SCAN, in our DFT code, with steps from PET-MAD (95 atoms): 267 s on 8 vCPUs (AMD EPYC).", "tighter r²SCAN relaxations of the phases in our DFT code (95 atoms): 389 s on 8 vCPUs (Intel Xeon).", "r²SCAN single points in our DFT code, with a search for lower electronic states (95 atoms): 837 s on 8 vCPUs (Intel Xeon).", "the phases, bands and saddle relaxed again in PBEsol, in our DFT code, with steps from PET-MAD (95 atoms): 1,242 s on 8 vCPUs (AMD EPYC).", "tighter PBEsol relaxations of the phases in our DFT code (95 atoms): 228 s on 8 vCPUs (AMD EPYC).", "PBEsol single points in our DFT code, with a search for lower electronic states (95 atoms): 200 s on 8 vCPUs (Intel Xeon).", "the phases, bands and saddle relaxed again in LDA, in our DFT code, with steps from PET-MAD (95 atoms): 3,531 s on 8 vCPUs (AMD EPYC).", "tighter LDA relaxations of the phases in our DFT code (95 atoms): 286 s on 8 vCPUs (Intel Xeon).", "LDA single points in our DFT code, with a search for lower electronic states (95 atoms): 295 s on 8 vCPUs (Intel Xeon).", "HSE06 single points in our DFT code, with a search for lower electronic states (95 atoms): 4,544 s on 16 vCPUs (Intel Xeon).", "r²SCAN+rVV10 single points in our DFT code, with a search for lower electronic states and Berry phases (95 atoms): 4,263 s on 8 vCPUs (AMD EPYC 9755).", "PBEsol single points in our DFT code, with a search for lower electronic states and Berry phases (95 atoms): 2,148 s on 8 vCPUs (Intel Xeon).", "LDA single points in our DFT code, with a search for lower electronic states and Berry phases (95 atoms): 612 s on 8 vCPUs (AMD EPYC).", "HSE06 single points in our DFT code, with a search for lower electronic states, 2 runs (95 atoms): 14 to 29 s each on one H100."]}